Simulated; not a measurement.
{"formula": "BaPtPb3", "space_group": "I4mm", "property": "relaxed structure and formation energy", "method": {"name": "r²SCAN", "program": "dft", "known_error": "On alloys and other crystals with few anions or none in our tests, it missed measured formation enthalpies by 0.05 eV per atom and volumes by 1.5% on average. Its competing phases and elements may have used any of our builds. Put on one zero, their energies agreed within 0.13 meV per atom in nine of ten, but about one magnetic run in fifty ended in another state."}, "notes": ["A learned potential took the relaxation's first steps, and DFT finished it. No distortion of lower symmetry was looked for, except any that an order of spins or orbitals brings, so the crystal may be unstable against one.", "The values with spin–orbit coupling rest on a further run, with no atom moved. All the others leave it out.", "The hull is built from a list of measured and predicted phases of these elements, in the same method. Most of those were relaxed by a learned potential and then loosely by DFT, which in a few left the potential's cell as it was.", "In our tests the cohesive energies of 22 transition metals missed by 0.4 eV per atom on average, and a compound carries its elements' errors in proportion.", "Without spin–orbit coupling, which lowers free atoms of Tl, Pb, Bi and Po, the cohesive energy is too high.", "The states at the Fermi level are averaged over about 0.1 eV.", "A label such as Pb1 counts that element's sites, in the structure's order.", "The formation energy is relative to bcc Ba, fcc Pt and fcc Pb.", "Our list of phases has no other structure of this formula, so none was compared."], "values": {"formation_energy_eV_per_atom": -0.577, "energy_above_hull_meV_per_atom": 0, "cohesive_energy_eV_per_atom": 3.81, "band_gap_eV": 0.0, "states_at_fermi_level_per_eV_per_atom": 0.34, "unenhanced_sommerfeld_coefficient_mJ_per_K2_per_mol_of_atoms": 0.8, "density_g_per_cm3": 10.55, "volume_Å3_per_atom": 30.04, "magnetic_order": "none", "formation_energy_with_spin_orbit_eV_per_atom": -0.569, "band_gap_with_spin_orbit_eV": 0.0, "states_at_fermi_level_with_spin_orbit_per_eV_per_atom": null, "dimensions_of_bonding": 3, "is_polar": true, "nearest_neighbours_Å": {"Pt–Pb": 2.7, "Ba–Pb": 3.73}, "neighbours": {"Ba": "12 Pb (4 at 3.73, 4 at 3.85 and 4 at 3.86 Å) and 5 Pt (4 at 4.01 and 1 at 4.02 Å)", "Pt": "5 Pb (1 at 2.70 and 4 at 2.79 Å) and 5 Ba (4 at 4.01 and 1 at 4.02 Å)", "Pb1": "1 Pt at 2.70 Å, 4 Pb at 3.21 Å and 4 Ba at 3.73 Å", "Pb2": "2 Pt at 2.79 Å (132° apart), 6 Pb (2 at 3.21 and 4 at 3.61 Å) and 4 Ba (2 at 3.85 and 2 at 3.86 Å) [distorted cuboctahedron]"}, "lowest_mixture_of_other_formulas": [{"formula": "BaPtPb4", "space_group": "Cmcm", "share_of_atoms": 0.6, "formation_energy_eV_per_atom": -0.464, "structure_is_from": "Alexandria"}, {"formula": "BaPtPb2", "space_group": "Cmcm", "share_of_atoms": 0.4, "formation_energy_eV_per_atom": -0.67, "structure_is_from": "OQMD"}], "energy_above_that_mixture_meV_per_atom": -31}, "structure": {"cell": {"a": 5.1, "c": 11.551}, "sites": [["Ba", "2a", 0, 0, 0], ["Pt", "2a", 0, 0, 0.3481], ["Pb", "2a", 0, 0, 0.5819], ["Pb", "4b", 0, 0.5, 0.2505]], "relaxed_in": "r²SCAN", "before_relaxation": {"source": "a calculated one, made by putting other elements into a structure from the Materials Project or the Crystallography Open Database and relaxing it with the learned potential PET-OMat", "space_group": "I4mm", "cell": {"a": 5.149, "c": 11.688}, "sites": [["Ba", "2a", 0, 0, 0], ["Pt", "2a", 0, 0, 0.3496], ["Pb", "2a", 0, 0, 0.5833], ["Pb", "4b", 0, 0.5, 0.2505]]}}, "notes_on_the_results": {"notes": ["The relaxed crystal is itself among the listed phases, one built by analogy with a form of BaPtSn₃.", "No moments survive from a start with parallel spins.", "No value is given for the states at the Fermi level with spin–orbit coupling, since the k-mesh may be too coarse for them."]}, "run_times": {"relaxation_and_ground_state": ["r²SCAN single point, 4 runs (5 atoms): from 7 s (75 k-points, spin-polarised) to 20 s (200 k-points, spin-polarised, light settings) on 4 vCPUs (Intel Xeon), summing to 47 s.", "r²SCAN relaxation (5 atoms, 256 k-points, 4 steps): 13 s on 4 vCPUs (Intel Xeon).", "r²SCAN single point with band energies (5 atoms, 288 k-points, bands at 153 k-points): 32 s on 4 vCPUs (Intel Xeon).", "r²SCAN single point with density of states (5 atoms, 147 k-points, 1,176-point k-mesh for the density of states): 17 s on 4 vCPUs (Intel Xeon).", "r²SCAN+SOC single point with density of states (5 atoms, 147 k-points, 1,176-point k-mesh for the density of states): 19 s on 16 vCPUs (Intel Xeon).", "Together these used 12 vCPU-minutes."]}}